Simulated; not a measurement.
{"formula": "Ag3PtF7", "space_group": "Cm", "property": "Pockels effect", "method": {"name": "r²SCAN perturbation theory for χ⁽²⁾, the Raman tensors, the Born charges and the vibrations at Γ, in a clamped cell at 0 K and at low optical frequency", "program": "The DFT code, with our own scripts for combining those by Veithen, Gonze and Ghosez's formula", "known_error": "In our tests on three crystals whose gaps in r²SCAN are under 1.5 eV, CdSe's r was 0.9 times the measured one, GaAs's 1.4 times, and CuCl's had the wrong sign."}, "notes": ["r is in Voigt's notation, with x along a, y along b and z normal to both. Symmetry gives the entries that aren't listed, and all change sign in the inverted crystal.", "Each largest value is over all polarisations of the light and directions of the field. The field's sense, which isn't given, is the one that makes r positive, and its parts' signs follow that.", "A field E changes the refractive index n by −n³rE/2.", "The electrons' and the ions' parts are given for the six largest entries only.", "The values leave out spin–orbit coupling.", "The remaining notes are on the crystal's structure and ground state.", "r²SCAN puts Cu's and Ag's filled d levels too high, so such a compound's gap is typically 1 to 2 eV too narrow, and can close."], "caution": "The crystal's structure or ground state is in some doubt; see the notes after the results.", "values": {"largest_r_pm_per_V": 7.16, "largest_n3r_pm_per_V": 50.5, "largest_n3r_over_the_permittivity_along_the_field_pm_per_V": 7.45, "of_the_largest_r": {"light_polarised": "at θ = 33° from z and φ = 180° from x", "field": "at θ = 43° from z and φ = 180° from x", "electrons_part_pm_per_V": 5.95, "ions_part_pm_per_V": 1.21, "clamped_permittivity_along_the_field": 6.81, "vibrations_that_give_most": [{"frequency_cm-1": 71, "part_pm_per_V": 1.7, "kinetic_energy": "68% on Ag and 25% on F"}, {"frequency_cm-1": 356, "part_pm_per_V": -0.8, "kinetic_energy": "90% on F"}, {"frequency_cm-1": 538, "part_pm_per_V": -0.78, "kinetic_energy": "89% on F and 11% on Pt"}]}, "r_pm_per_V": {"r31": 3.87, "r53": 2.93, "r33": -2.93, "r51": -2.18, "r13": -1.6, "r62": 1.26, "r42": 0.81, "r21": 0.78, "r11": 0.66, "r23": -0.35}, "electrons_parts_pm_per_V": {"r31": 2.94, "r53": 3.15, "r33": -1.48, "r51": -1.44, "r13": -1.58, "r62": 0.03}, "ions_parts_pm_per_V": {"r31": 0.93, "r53": -0.21, "r33": -1.45, "r51": -0.73, "r13": -0.03, "r62": 1.23}, "refractive_indices_for_light_polarised": {"along b": 1.878, "at θ = 69° from z and φ = 180° from x": 1.887, "at θ = 21° from z and φ = 0° from x": 1.973}}, "structure": {"cell": {"a": 8.013, "b": 7.73, "c": 5.826, "beta": 118.15}, "sites": [["Ag", "2a", 0, 0, 0], ["Ag", "4b", 0.0078, 0.2309, 0.4014], ["Pt", "2a", 0.5022, 0, 0.9139], ["F", "2a", -0.0004, 0, 0.6179], ["F", "2a", 0.3703, 0, 0.1242], ["F", "2a", 0.6438, 0, 0.7187], ["F", "4b", 0.1605, 0.3144, 0.1427], ["F", "4b", 0.347, 0.1829, 0.6854]], "relaxed_in": "r²SCAN", "starting_structure": "a calculated one from the Alexandria database"}, "ground_state": {"method": "r²SCAN", "program": "dft", "energy_above_hull_meV_per_atom": 22, "magnetic_order": "none"}, "notes_on_the_results": {"notes": ["The electrons' response keeps r²SCAN's own gap, which is about 1.5 eV on its k-mesh, though a mesh can miss the band edges. The cell is clamped, as above its acoustic resonances, so the part that a piezoelectric strain adds is left out.", "The product n³r is largest for about the same light and field as r.", "The ratio of n³r to the clamped permittivity along the field is largest for about the same light and field as r.", "The remaining notes are on the crystal's structure and ground state.", "The crystal's relaxation moved far from the starting structure."]}, "run_times": {"this_property": ["r²SCAN DFPT Raman tensors and χ⁽²⁾ with their ground state (11 atoms, 4×4×4 k-mesh, further k-points of its own for the field's response): 3.5 min on 16 vCPUs (Intel Xeon).", "r²SCAN DFPT Γ-point phonons, permittivity and Born charges with their ground state (11 atoms, 100 k-points, further k-points of its own for the field's response): 60 s on 16 vCPUs (AMD EPYC).", "Together these used 73 vCPU-minutes."]}}